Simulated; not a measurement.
{"title": "On amorphous HfO₂ with 6.7 F per nm², one Hf atom takes 1 HCOO in exchange for the surface's halide", "sort": "ligand exchange", "process": "A model of a step in thermal atomic layer etching. Materials and reagents are varied systematically, so this pair needn't be a known or workable etch.", "surface": "amorphous HfO₂ with 6.7 F per nm². The reacting atom is one of the top Hf atoms, chosen for its bonds to F. As prepared it has 5 F and 1 O as neighbours, of which 1 F is terminal. But the starting surface here is a rebuilt form that a search found, 0.21 eV below the prepared one in r²SCAN+rVV10, in which the Hf atom has 5 F and 1 O as neighbours. An O and an F beside that atom have traded sites.", "notation": "Each energy is that of its equation's right side less the left, so it's negative where energy is released. What isn't in square brackets is a gas.", "series": [{"series": "On fluorides and fluorinated surfaces, a metal atom takes 1 HCOO in exchange for the surface's halide", "what_changes": "the surface", "here": "amorphous HfO₂ with 6.7 F per nm²"}, {"series": "On surfaces of HfO₂ that end in a halide, a metal atom takes 1 HCOO in exchange for the surface's halide", "what_changes": "the face or the site", "here": "amorphous HfO₂ with 6.7 F per nm²"}, {"series": "On amorphous HfO₂ with 6.7 F per nm², one Hf atom takes 1 of an anionic ligand in exchange for the surface's halide", "what_changes": "the ligand", "here": "HCOO"}, {"series": "On amorphous HfO₂ with 6.7 F per nm², one Hf atom takes one HCOO after another", "what_changes": "their number", "here": 1}], "method": {"slab": "The slab was cut from a glass that the learned potential PET-MAD-S 1.6 quenched from the melt, and that r²SCAN+rVV10 relaxed to zero stress. Its lower part is held, and carries three split water molecules. That potential placed the water, and annealed the slab, and r²SCAN+rVV10 then chose among several forms. The top's F atoms took the places of the hydroxyls from four split water molecules. For this record DFT relaxed all but the 49 held atoms of the slab's 97 (Hf₂₈H₆O₅₅F₈), in a periodic cell of 11.05 by 10.82 Å at 92° (1.19 nm²) that is 32.5 Å high.", "dft": "Plane-wave PAW DFT in our DFT code, with a cutoff of 570 eV (around which the plane waves fade out), the Γ point alone, Gaussian smearing of 0.02 eV and a dipole correction. Each gas is one molecule in a box, at the same cutoff. Structures were converged on r²SCAN+rVV10's own forces, to 0.03 eV/Å unless a doubt says otherwise, by our optimiser, in which a learned potential only chooses the next point. Each energy is then a single point with a search for lower electronic states, magnetic ones included. The values in HSE06-D3(BJ), rev-vdW-DF2, RPBE and ωB97M-V are such single points on r²SCAN+rVV10's structures, and not those methods' own minima or saddles. RPBE has no dispersion term, so can put a state that dispersion binds, as it does a large adsorbed molecule, far too high.", "search": "Each changed surface was searched with the potential PET-MAD-S 1.6, learned from r²SCAN without spin, with D3(BJ) added, in 144 to 528 relaxations from random starts, short hot dynamics, ligands placed anew and hops of anions. Only forms in which every ligand is whole and bonded to the reacting atom, and no other metal atom has moved by over 1.6 Å, were counted. Those counts include a deeper search, from new starts and with more moves of anions, for the surface without its Hf atom and 4 F. The vacancy was also searched without the limit on moves, which gained 0.1 eV at most. More starts were then made from these states' forms and their relatives' (with other ligands, or more or fewer, on this slab or a like one), and most were first relaxed and ranked with a second learned potential. Such a start led DFT to the given form of [the starting surface] and [the surface with 1 HCOO on its Hf atom and 1 F fewer]. This record's counts and times leave out that ranking, and the starts that weren't kept. Molecules' shapes and spins were searched with the learned potential OrbMol-v2. DFT relaxed the lowest one or few of each, and its own lowest is given. A lower form may exist."}, "known_errors": ["This sort missed our check against the temperatures at which chlorosilanes and TiCl₄ begin to etch fluoride powders, which tests only an order. Over 17 cases, the energy of an atom's whole removal from one flat face in r²SCAN+rVV10 put 28 of 38 like pairs (74%) in the measured order, where the mark was 75% and chance gives 50%. Those cases rest on seven slabs, and no other ligand or sort of surface was tested.", "A search with twice the effort and another seed led DFT to a form of one of the changed surfaces over 0.1 eV lower in 11 of 46 repeated cases (by up to 1.33 eV). Those repeats were made without any deeper search. On halides, slabs with 1.5 to 2.1 times the atoms changed 12 cases' energies by 0.076 eV on average (2.1% of their mean size), and by at most 0.22. VASP, on the same structures and where it found the same total moments, changed 26 cases' energies by 0.035 eV on average (1.3% of their mean size), and by at most 0.18. A finer k-mesh changed 24 cases' energies by 0.007 eV on average (0.2% of their mean size), and by at most 0.08.", "With two or more ligands on the atom, one search alone can miss a far lower form. ", "Molecules and crystals passed our check of the changes between like cases, against measured or tabulated enthalpies, which include the vibrations that these energies lack. r²SCAN+rVV10's mean errors, with their shares of the enthalpies' mean size, were 0.17 eV (5%) for 19 sublimations of halides, 0.10 eV (9%) for 13 gaseous dimers and adducts, 0.31 eV (33%) for 9 gas reactions that each exchange two to four F for Cl (half of it from InF₃ alone) and 0.33 eV (35%) for 4 reactions that form gaseous acetylacetonates. In the first two groups its values mostly lie above the enthalpies. On r²SCAN+rVV10's structures the four shares were 4, 8, 50 and 52% in HSE06-D3(BJ); 11, 10, 39 and 46% in rev-vdW-DF2; 43, 42, 41 and 53% in RPBE; 4, 5, 35 and 24% in ωB97M-V.", "Energies are electronic ones, extrapolated to no smearing, with no zero-point, thermal or entropy terms and no spin–orbit coupling. They hold for this slab and coverage, and the slab's size wasn't varied for this case.", "These are differences between minima. No barrier was calculated, nor any decomposition of the ligands, and each gas is the one written molecule, though some would condense or form larger ones."], "doubts": ["This is one patch of 1.2 nm² of one glass, whose sites differ from each other and from other patches'."], "values": [{"quantity": "energy to take up the last ligand from its acid", "definition": "[the starting surface] + HCOOH → [the surface with 1 HCOO on its Hf atom and 1 F fewer] + HF", "eV": {"r²SCAN+rVV10": -0.21, "HSE06-D3(BJ)": -0.07, "rev-vdW-DF2": 0.03, "ωB97M-V": -0.35}}, {"quantity": "energy for the atom to leave with its ligands", "definition": "[the surface with 1 HCOO on its Hf atom and 1 F fewer] → [the surface without its Hf atom and 4 F] + HfF₃(HCOO)", "eV": {"r²SCAN+rVV10": 4.91, "HSE06-D3(BJ)": 4.54, "rev-vdW-DF2": 3.86, "ωB97M-V": 5.17}}, {"quantity": "energy for the atom to leave as its plain halide", "definition": "[the starting surface] → [the surface without its Hf atom and 4 F] + HfF₄", "eV": {"r²SCAN+rVV10": 4.53, "HSE06-D3(BJ)": 4.27, "rev-vdW-DF2": 3.63, "RPBE": 1.97, "ωB97M-V": 4.66}, "agreement": "The 4 methods with dispersion agree on the sign, and span 1.03 eV, or 23% of r²SCAN+rVV10's value. RPBE, without dispersion, has the same sign as r²SCAN+rVV10."}, {"quantity": "energy of the whole removal from this site", "definition": "[the starting surface] + HCOOH → [the surface without its Hf atom and 4 F] + HfF₃(HCOO) + HF", "eV": {"r²SCAN+rVV10": 4.71, "HSE06-D3(BJ)": 4.47, "rev-vdW-DF2": 3.89, "RPBE": 2.38, "ωB97M-V": 4.82}, "agreement": "The 4 methods with dispersion agree on the sign, and span 0.93 eV, or 20% of r²SCAN+rVV10's value. RPBE, without dispersion, has the same sign as r²SCAN+rVV10."}], "notes": ["With 1 HCOO, 1 of the surface's own O has changed site. That state's energy includes this, on which the methods can differ much.", "Around the vacancy, 1 of the surface's own O has changed site. That state's energy includes this, on which the methods can differ much."], "states": {"about": "All of these are r²SCAN+rVV10's, unless a key names another method. An atom's number is its place in the cell, and a bonded neighbour is any atom within about 1.3 times the sum of the covalent radii. A slab's gap and edges are those of the whole thin slab at its k-points, surface states and underside included, so they aren't the material's own. Where a molecule has no bound empty level, its LUMO is a state of its box. The dipole is the whole cell's, and is positive where its positive end is on top. Numbers differ from state to state. Positions are those of the reacting atom, its ligands and their bonded neighbours, or of the atoms around a vacancy, with the vacuum along +z.", "each": [{"state": "the starting surface", "formula": "Hf₂₈H₆O₅₅F₈", "other_starts_relaxed_by_dft_lie_higher_by_eV": [0.21], "bonded_neighbours_Å": {"Hf55": "F97 1.88, F72 2.07, F94 2.12, F96 2.16, F95 2.20, O81 1.94"}, "bonds_that_tie_it_to_the_surface_Å": {"Hf55": [1.94, 2.07, 2.12, 2.16, 2.2]}, "bader_charges_e": {"Hf55": 2.83}, "gap_eV": {"r²SCAN+rVV10": 4.42, "HSE06-D3(BJ)": 5.53}, "band_edges_from_the_vacuum_eV": {"r²SCAN+rVV10": {"highest_filled": -7.47, "lowest_empty": -3.05}, "HSE06-D3(BJ)": {"highest_filled": -8.19, "lowest_empty": -2.66}}, "dipole_e_Å": -0.63, "positions_Å": "Hf55 4.42 5.08 17.03; F72 5.22 3.18 17.17; O81 6.02 6.02 16.47; F94 3.00 6.65 17.15; F95 2.74 3.65 16.98; F96 3.51 5.46 15.11; F97 4.49 5.29 18.90"}, {"state": "the surface with 1 HCOO on its Hf atom and 1 F fewer", "formula": "Hf₂₈CH₇O₅₇F₇", "other_starts_relaxed_by_dft_lie_higher_by_eV": [0.22, 0.22, 0.32, 0.36], "bonded_neighbours_Å": {"Hf55": "O81 2.00, O99 2.16, O51 2.51, F70 2.03, F95 2.13, F96 2.16, F94 2.18, F72 2.23"}, "bonds_that_tie_it_to_the_surface_Å": {"Hf55": [2.0, 2.03, 2.13, 2.16, 2.18, 2.23, 2.51]}, "ligands'_bonds_to_metal_atoms_Å": ["HCOO: O97–Hf71 2.17, O99–Hf55 2.16"], "rise_from_its_starting_place_Å": -0.59, "bader_charges_e": {"Hf55": 2.84, "O97": -1.27, "O99": -1.25, "sum over the ligands": -0.71}, "gap_eV": {"r²SCAN+rVV10": 4.27, "HSE06-D3(BJ)": 5.38}, "band_edges_from_the_vacuum_eV": {"r²SCAN+rVV10": {"highest_filled": -6.45, "lowest_empty": -2.18}, "HSE06-D3(BJ)": {"highest_filled": -7.13, "lowest_empty": -1.75}}, "dipole_e_Å": -0.05, "positions_Å": "O51 3.94 2.90 15.00; Hf55 4.42 4.89 16.45; F70 6.41 4.63 16.15; Hf71 7.38 6.43 15.33; F72 5.01 2.96 17.41; O81 3.26 5.26 14.86; F94 3.05 6.46 17.08; F95 2.70 3.78 17.05; F96 5.30 6.69 15.65; O97 7.18 6.82 17.46; C98 6.35 6.49 18.34; O99 5.31 5.79 18.19; H100 6.55 6.84 19.36"}, {"state": "HCOOH", "formula": "CH₂O₂", "bonded_neighbours_Å": {"H1": "O2 0.97"}, "bader_charges_e": {"H1": 0.59, "O4": -1.21}}, {"state": "HF", "formula": "HF", "bonded_neighbours_Å": {"H1": "F2 0.92"}, "bader_charges_e": {"H1": 0.72, "F2": -0.72}}, {"state": "the surface without its Hf atom and 4 F", "formula": "Hf₂₇H₆O₅₅F₄", "other_starts_relaxed_by_dft_lie_higher_by_eV": [0.21, 0.35, 0.42], "bonded_neighbours_Å": {"F92": "Hf82 1.91", "Hf82": "F92 1.91, O81 1.96, O67 1.99, O76 2.11, O54 2.18", "Hf77": "O23 2.00, O51 2.01, O73 2.07, O76 2.15, O53 2.24, O64 2.26", "Hf72": "O23 1.98, O57 1.99, O51 2.07, O65 2.08, F80 2.23, F75 2.34", "Hf70": "F69 1.89, O55 2.01, O78 2.05, O60 2.07, O66 2.11", "Hf24": "O44 2.00, O64 2.01, O25 2.02, O51 2.08, O10 2.11, O79 2.23", "O79": "Hf48 1.99, Hf38 2.20, Hf24 2.23", "Hf38": "O34 1.99, O29 2.05, O10 2.09, O55 2.13, O79 2.20, O83 2.29, O44 2.34"}, "gap_eV": {"r²SCAN+rVV10": 4.35, "HSE06-D3(BJ)": 5.45}, "dipole_e_Å": -0.44, "positions_Å": "Hf24 4.00 3.95 12.77; Hf38 6.21 5.76 11.69; Hf70 7.59 6.55 15.21; Hf72 4.60 1.57 15.97; Hf77 2.01 3.12 15.26; O79 4.14 6.14 12.36; Hf82 1.89 7.03 15.51; F92 3.17 6.84 16.91"}, {"state": "HfF₃(HCOO)", "formula": "HfCHO₂F₃", "bonded_neighbours_Å": {"Hf1": "F4 1.88, F3 1.88, F2 1.89, O7 2.16, O5 2.23, C6 2.55"}, "bader_charges_e": {"Hf1": 2.77, "F2": -0.7, "F3": -0.69, "F4": -0.69, "O5": -1.24, "O7": -1.24}, "homo_lumo_gap_eV": {"r²SCAN+rVV10": 6.25, "HSE06-D3(BJ)": 7.67}, "positions_Å": "Hf1 8.18 7.81 8.89; F2 9.12 6.20 8.58; F3 6.64 7.23 9.80; F4 9.35 8.78 10.00; O5 7.20 9.62 8.04; C6 7.53 9.23 6.88; O7 8.17 8.14 6.75; H8 7.26 9.82 6.00"}, {"state": "HfF₄", "formula": "HfF₄", "bonded_neighbours_Å": {"Hf1": "F5 1.89, F2 1.89, F4 1.89, F3 1.89"}, "bader_charges_e": {"Hf1": 2.78, "F5": -0.69}}]}, "run_times": ["r²SCAN+rVV10 relaxation in our DFT code, with the learned potential PET-MAD choosing the steps, 17 runs (92 to 100 atoms): 44 to 158 s each on 16 vCPUs (AMD EPYC, AMD EPYC 9755, Intel Xeon).", "r²SCAN+rVV10 single point in our DFT code, with a search for lower electronic states, 17 runs (92 to 100 atoms): 86 to 395 s each on 16 vCPUs (AMD EPYC, AMD EPYC 9755, Intel Xeon).", "search for low forms with the learned potential PET-MAD and D3(BJ), 4 runs (92 to 100 atoms): 970 to 3,118 s each on 16 vCPUs (AMD EPYC, Intel Xeon).", "search for low forms with the learned potential PET-MAD and D3(BJ), 2 runs (92 to 97 atoms): 1,340 to 1,864 s each on 32 vCPUs (AMD EPYC, Intel Xeon).", "rev-vdW-DF2 single point in our DFT code, with a search for lower electronic states, 4 runs (92 to 100 atoms): 72 to 135 s each on 16 vCPUs (AMD EPYC, AMD EPYC 9755, Intel Xeon 6975P-C).", "RPBE single point in our DFT code, with a search for lower electronic states, 4 runs (92 to 100 atoms): 41 to 128 s each on 16 vCPUs (AMD EPYC, AMD EPYC 9755, Intel Xeon 6975P-C).", "HSE06-D3(BJ) single point in our DFT code, with a search for lower electronic states, 2 runs (97 to 100 atoms): 20 to 21 s each on one H100.", "ωB97M-V single point in our DFT code, with a search for lower electronic states, 2 runs (97 to 100 atoms): 52 to 63 s each on one H100.", "search for a molecule's low forms with the learned potential OrbMol-v2, 4 runs (2 to 8 atoms): 11 to 18 s each on 8 vCPUs (AMD EPYC, Intel Xeon).", "r²SCAN+rVV10 relaxation of a molecule in our DFT code, with the learned potential OrbMol-v2 choosing the steps, 4 runs (2 to 8 atoms): 12 to 39 s each on 16 vCPUs (AMD EPYC).", "r²SCAN+rVV10 single point of a molecule in our DFT code, with a search for lower electronic states, 4 runs (2 to 8 atoms): 32 to 99 s each on 8 vCPUs (AMD EPYC).", "rev-vdW-DF2 single point of a molecule in our DFT code, with a search for lower electronic states, 4 runs (2 to 8 atoms): 18 to 60 s each on 8 vCPUs (AMD EPYC).", "RPBE single point of a molecule in our DFT code, with a search for lower electronic states, 4 runs (2 to 8 atoms): 9 to 43 s each on 8 vCPUs (AMD EPYC).", "HSE06-D3(BJ) single point of a molecule in our DFT code, with a search for lower electronic states, 2 runs (2 to 5 atoms): 19 to 28 s each on 8 vCPUs (AMD EPYC).", "ωB97M-V single point of a molecule in our DFT code, with a search for lower electronic states, 2 runs (2 to 5 atoms): 66 to 72 s each on 8 vCPUs (AMD EPYC).", "HSE06-D3(BJ) single point in our DFT code, with a search for lower electronic states (92 atoms): 20 s on one H200.", "ωB97M-V single point in our DFT code, with a search for lower electronic states (92 atoms): 46 s on one H200.", "HSE06-D3(BJ) single point of a molecule in our DFT code, with a search for lower electronic states, 2 runs (5 to 8 atoms): 11 to 17 s each on one H200.", "ωB97M-V single point of a molecule in our DFT code, with a search for lower electronic states (8 atoms): 22 s on one H200.", "ωB97M-V single point of a molecule in our DFT code, with a search for lower electronic states (5 atoms): 17 s on one H100.", "HSE06-D3(BJ) single point in our DFT code, with a search for lower electronic states (92 atoms): 822 s on 16 vCPUs (AMD EPYC 9755).", "ωB97M-V single point in our DFT code, with a search for lower electronic states (92 atoms): 2,588 s on 16 vCPUs (AMD EPYC)."]}